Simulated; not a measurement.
{"formula": "C7H18Br2N4OPdS", "space_group": "P-1", "property": "effective masses", "method": {"name": "r²SCAN+rVV10 without spin–orbit coupling or phonons, as the bare bands' conductivity masses, averaged over each edge's carriers at 300 K", "program": "The DFT code and BoltzTraP2 26.3.1"}, "notes": ["A carrier's mass is the harmonic mean over directions.", "The distance to the next band is the least at one k-point, among the states within 0.1 eV of the edge.", "A density-of-states mass gives the effective density of states at 300 K, and can lie under the conductivity mass where a band isn't parabolic.", "Values are capped at 50 mₑ. A heavier mass is only rough, and the interpolation's noise can make it far too light.", "Coordinates of k are in the reciprocal axes of the conventional cell.", "The remaining notes are on the crystal's structure and ground state.", "In a crystal of molecules, the gap in r²SCAN+rVV10 was typically 35 to 45% narrower than by G₀W₀ in our tests."], "structure": {"cell": {"a": 7.435, "b": 8.897, "c": 10.456, "alpha": 81.99, "beta": 88.1, "gamma": 81.28}, "sites": [["N", "2i", 0.0403, 0.2329, 0.4091], ["N", "2i", 0.1182, 0.39, 0.6943], ["N", "2i", 0.1326, 0.3069, 0.4901], ["N", "2i", 0.2062, 0.8841, 0.6168], ["H", "2i", 0.0181, 0.962, 0.7566], ["H", "2i", 0.0388, 0.3909, 0.7754], ["H", "2i", 0.0729, 0.257, 0.3114], ["H", "2i", 0.1354, 0.1353, 0.9641], ["H", "2i", 0.1719, 0.7958, 0.8134], ["H", "2i", 0.2493, 0.9777, 0.7816], ["H", "2i", 0.2497, 0.5413, 0.7725], ["H", "2i", 0.3019, 0.0735, 0.0888], ["H", "2i", 0.2798, 0.4525, 0.3654], ["H", "2i", 0.2842, 0.5482, 0.6036], ["H", "2i", 0.3137, 0.9301, 0.5741], ["H", "2i", 0.3699, 0.1525, 0.9296], ["H", "2i", 0.3664, 0.2513, 0.3848], ["H", "2i", 0.3948, 0.3577, 0.5096], ["H", "2i", 0.4008, 0.3925, 0.7111], ["H", "2i", 0.4379, 0.4471, 0.1559], ["H", "2i", 0.4677, 0.2398, 0.1872], ["H", "2i", 0.4566, 0.6659, 0.9631], ["Pd", "2i", 0.1639, 0.7862, 0.3621], ["C", "2i", 0.055, 0.3184, 0.6063], ["C", "2i", 0.109, 0.8201, 0.5417], ["C", "2i", 0.1589, 0.9052, 0.75], ["C", "2i", 0.262, 0.1559, 0.0034], ["C", "2i", 0.2737, 0.4721, 0.6939], ["C", "2i", 0.3039, 0.3469, 0.4338], ["C", "2i", 0.4419, 0.3409, 0.1145], ["O", "2i", 0.0883, 0.3457, 0.1586], ["S", "2i", 0.2225, 0.3466, 0.0466], ["Br", "2i", 0.2086, 0.7355, 0.132], ["Br", "2i", 0.4317, 0.9295, 0.3376]], "relaxed_in": "r²SCAN+rVV10", "starting_structure": "a measured one from the Crystallography Open Database"}, "values": {"electron_mass_mₑ": 11, "electron_masses_by_direction_mₑ": {"at 5° from c": 7.5, "at 7° from a": 8.9, "at 3° from the normal to the ac plane": "over 50"}, "electron_density_of_states_mass_mₑ": 7.5, "effective_density_of_conduction_states_at_300_K_per_cm3": 5.2e+20, "conduction_bottom_at": "zone-boundary point k = (0.5, 0, 0)", "distance_to_the_next_conduction_band_eV": 0.03, "hole_mass_mₑ": 19, "hole_masses_by_direction_mₑ": {"at 6° from b": 11, "at 3° from the normal to the bc plane": 20, "at 5° from the normal to the ab plane": "over 50"}, "hole_density_of_states_mass_mₑ": 13, "effective_density_of_valence_states_at_300_K_per_cm3": 1.1e+21, "valence_top_at": "near k = (−0.3, 0.2, 0.5)", "distance_to_the_next_valence_band_eV": 0.0}, "ground_state": {"method": "r²SCAN+rVV10", "program": "dft", "energy_above_hull_meV_per_atom": 240, "magnetic_order": "none"}, "notes_on_the_results": {"notes": ["Electrons, whose edge lies at the zone-boundary point k = (0.5, 0, 0): 7.47 mₑ at 5° from c, 8.86 at 7° from a and 58 at 3° from the normal to the ac plane, with a harmonic mean of 11.4. Their density-of-states mass, with all bands and valleys, is 7.54 mₑ. At the edge's own wavevector, the next band lies 0.16 eV higher. Among the states within 0.1 eV of the edge, that vertical distance falls to about 0.03 eV.", "Holes, whose edge lies at a point near k = (−0.3, 0.2, 0.5): 11.2 mₑ at 6° from b, 20.5 at 3° from the normal to the bc plane and 53 at 5° from the normal to the ab plane, with a harmonic mean of 19.1. Their density-of-states mass, with all bands and valleys, is 12.6 mₑ. At the edge's own wavevector, the next band lies 0.14 eV lower. Among the states within 0.1 eV of the edge, that vertical distance falls to zero."], "on_the_method": {"known_error": "We have no test on crystals of molecules or on bands as narrow as its electrons' and holes', whose masses depend strongly on the functional, and whose real carriers often hop as small polarons."}}, "run_times": {"this_property": ["r²SCAN+rVV10 single point with band energies, 6 runs (68 atoms, 18 k-points): from 14 s (bands at 1 k-point) to 2.7 min (bands at 320 k-points) on 16 vCPUs, summing to 5.6 min.", "BoltzTraP2, band interpolation and Boltzmann transport (68 atoms, 8 bands, 382 irreducible k-points): 3 s on 4 vCPUs (Intel Xeon).", "Together these used 90 vCPU-minutes."]}}